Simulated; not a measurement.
{"formula": "FeV2O4", "space_group": "Fd-3m", "property": "the elastic constants, and the bulk, shear and Young's moduli", "method": {"name": "small strains, starting from the crystal as relaxed in vdW-DF3-opt2", "program": "VASP 6.6.1", "run_in": "vdW-DF3-opt2", "as_run": ["VASP strained the relaxed crystal, in vdW-DF3-opt2."], "in_general": "The cell is strained slightly along each independent direction, its atoms are relaxed, and the elastic constants are read from the stresses, in the ground state's own method and magnetic order. The moduli are Hill's means for a dense polycrystal at 0 K. They say how a perfect crystal gives at first, and nothing of when it yields or breaks. Our DFT code, VASP or ABINIT gives the forces and stresses, and our own scripts fit the constants to them. Outside our DFT code they also relax the atoms, and they correct VASP's stress for its cutoff.", "caveats": ["The ground state's runs didn't search the filling of the open d or f shell, so a state of lower energy, perhaps with a gap, may have been missed."]}, "notes": ["VASP strained the relaxed crystal, in vdW-DF3-opt2."], "structure": {"origin_choice": 2, "cell": {"a": 8.344}, "sites": [["Fe", "8a", 0.125, 0.125, 0.125], ["V", "16d", 0.5, 0.5, 0.5], ["O", "32e", 0.2587, 0.2587, 0.2587]], "relaxed_in": "vdW-DF3-opt2", "starting_structure": "a measured one from the Crystallography Open Database"}, "values": {"bulk_modulus_in_GPa": 190, "shear_modulus_in_GPa": 44, "Young's_modulus_in_GPa": 122}, "notes_on_the_results": {"notes": ["Elastic constants in GPa (atoms relaxed under strains of about 2%): C₁₁ = 236, C₁₂ = 167, C₄₄ = 52.0.", "A polycrystal, by Hill's mean: bulk modulus 190 GPa, shear modulus 44.0 GPa, Young's modulus 122 GPa, Poisson's ratio 0.39."]}, "run_times": {"this_calculation": ["The learned potential PET-OMat, finite-difference Hessian to precondition DFT's relaxation, 3 runs (14 atoms): 9 to 10 s each on 4 vCPUs (Intel Xeon), summing to 29 s.", "VASP, vdW-DF3-opt2 relaxation in a fixed cell for the elastic constants, 3 runs (14 atoms, 10×10×10 k-mesh, spin-polarised): from 9.1 min (2 steps) to 77 min (5 steps) on 16 vCPUs (Intel Xeon), summing to 2.4 h.", "Together these used 39 vCPU-hours."]}}